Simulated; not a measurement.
{"series": "Ions by the loss of Br from WClBrₙ, in the gas", "what_changes": "the number of Br ligands, n", "about": "These values are gathered from the members' own records, and the series may have further members that aren't given here. A pair of members is compared in the methods that have both. The methods disagree on it if two put it in opposite orders, each by more than any stated margin, and it's otherwise too close to tell if one is within that margin. Signs are counted likewise. A percentage is null where the mean size is within the margin. Agreement between methods doesn't show that they're right.", "quantities": [{"quantity": "the threshold at 0 K of dissociative attachment, with the electron on what is lost, in eV", "methods_and_checks": ["A threshold is the least energy that an electron has to bring for the parts at rest, with no barrier or resonance calculated, and a negative one means that the step gives out energy. Single points in PySCF, in a triple-zeta basis with diffuse functions (quadruple zeta for CCSD(T)), on ωB97X-D3(BJ) structures, with a shared spin–orbit shift and, unless the value is vertical, zero-point energy. A member may never have been made. Each ion has the lowest form that any start reached. Other isomers weren't searched for, and may lie lower. Thresholds of attachment aren't checked against measurements."], "members": [{"member": "e⁻ + WClBr → WCl + Br⁻", "note": "The triplet of WClBr lies too close to its quintet to be sure of its spin.", "ωB97M-V": 0.62, "PBE0-D3(BJ)": 0.63, "r²SCAN-D4": 0.62, "B2GP-PLYP-D3(BJ)": 0.78, "CCSD(T)": 0.6}, {"member": "e⁻ + WClBr2 → WClBr + Br⁻", "note": "The triplet of WClBr lies too close to its quintet to be sure of its spin.", "ωB97M-V": 0.5, "PBE0-D3(BJ)": 0.56, "r²SCAN-D4": 0.57, "B2GP-PLYP-D3(BJ)": 0.69, "CCSD(T)": 0.48}, {"member": "e⁻ + WClBr3 → WClBr2 + Br⁻", "ωB97M-V": -0.1, "PBE0-D3(BJ)": 0.03, "r²SCAN-D4": 0.14, "B2GP-PLYP-D3(BJ)": 0.2, "CCSD(T)": -0.09}, {"member": "e⁻ + WClBr4 → WClBr3 + Br⁻", "ωB97M-V": -1.39, "PBE0-D3(BJ)": -1.15, "r²SCAN-D4": -1.11, "B2GP-PLYP-D3(BJ)": -0.95, "CCSD(T)": -1.24}], "agreement": {"margin": 0.05, "all methods": {"on_each_member's_sign": {"agree": 3, "disagree": 1}, "on_each_pair's_order": {"agree": 5, "disagree": 0, "too_close_to_tell": 1}}, "PBE0-D3(BJ) against ωB97M-V": {"on_each_member's_sign": {"agree": 3, "disagree": 0, "too_close_to_tell": 1}, "on_each_pair's_order": {"agree": 6, "disagree": 0}, "mean_difference": 0.11, "mean_absolute_difference_as_percent_of_the_mean_size": 16.9, "mean_absolute_difference_in_changes_between_members_as_percent_of_their_mean_size": 11.5}, "r²SCAN-D4 against ωB97M-V": {"on_each_member's_sign": {"agree": 3, "disagree": 1}, "on_each_pair's_order": {"agree": 5, "disagree": 0, "too_close_to_tell": 1}, "mean_difference": 0.147, "mean_absolute_difference_as_percent_of_the_mean_size": 22.6, "mean_absolute_difference_in_changes_between_members_as_percent_of_their_mean_size": 15.2}, "B2GP-PLYP-D3(BJ) against ωB97M-V": {"on_each_member's_sign": {"agree": 3, "disagree": 1}, "on_each_pair's_order": {"agree": 6, "disagree": 0}, "mean_difference": 0.272, "mean_absolute_difference_as_percent_of_the_mean_size": 41.8, "mean_absolute_difference_in_changes_between_members_as_percent_of_their_mean_size": 14.3}, "CCSD(T) against ωB97M-V": {"on_each_member's_sign": {"agree": 4, "disagree": 0}, "on_each_pair's_order": {"agree": 6, "disagree": 0}, "mean_difference": 0.03, "mean_absolute_difference_as_percent_of_the_mean_size": 7.7, "mean_absolute_difference_in_changes_between_members_as_percent_of_their_mean_size": 8.1}}}, {"quantity": "the threshold at 0 K of dissociative ionisation, in eV", "methods_and_checks": ["A threshold is the least energy that an electron has to bring for the parts at rest, with no barrier or resonance calculated, and a negative one means that the step gives out energy. Single points in PySCF, in a triple-zeta basis with diffuse functions (quadruple zeta for CCSD(T)), on ωB97X-D3(BJ) structures, with a shared spin–orbit shift and, unless the value is vertical, zero-point energy. A member may never have been made. Each ion has the lowest form that any start reached. Other isomers weren't searched for, and may lie lower. The check that follows covers only the members that are marked as within it. On 16 measured thresholds of dissociative ionisation (of halomethanes, three hydrides and three carbonyls), ωB97M-V is off by a mean of 0.25 eV (2.1%), which passes the limit of 3% that was set beforehand, as do its trends."], "members": [{"member": "e⁻ + WClBr → WCl⁺ + Br + 2 e⁻", "note": "The triplet of WClBr lies too close to its quintet to be sure of its spin.", "ωB97M-V": 11.76, "PBE0-D3(BJ)": 11.86, "r²SCAN-D4": 11.93, "B2GP-PLYP-D3(BJ)": 11.85, "CCSD(T)": 11.77}, {"member": "e⁻ + WClBr2 → WClBr⁺ + Br + 2 e⁻", "ωB97M-V": 11.72, "PBE0-D3(BJ)": 11.75, "r²SCAN-D4": 11.73, "B2GP-PLYP-D3(BJ)": 11.75, "CCSD(T)": 11.65}, {"member": "e⁻ + WClBr3 → WClBr2⁺ + Br + 2 e⁻", "note": "The singlet of WClBr2⁺ lies too close to its triplet to be sure of its spin.", "ωB97M-V": 11.28, "PBE0-D3(BJ)": 11.32, "r²SCAN-D4": 11.34, "B2GP-PLYP-D3(BJ)": 11.35, "CCSD(T)": 11.23}, {"member": "e⁻ + WClBr4 → WClBr3⁺ + Br + 2 e⁻", "ωB97M-V": 9.89, "PBE0-D3(BJ)": 9.96, "r²SCAN-D4": 9.95, "B2GP-PLYP-D3(BJ)": 9.96, "CCSD(T)": 9.9}], "agreement": {"margin": 0.05, "all methods": {"on_each_member's_sign": {"agree": 4, "disagree": 0}, "on_each_pair's_order": {"agree": 5, "disagree": 0, "too_close_to_tell": 1}}, "PBE0-D3(BJ) against ωB97M-V": {"on_each_member's_sign": {"agree": 4, "disagree": 0}, "on_each_pair's_order": {"agree": 5, "disagree": 0, "too_close_to_tell": 1}, "mean_difference": 0.06, "mean_absolute_difference_as_percent_of_the_mean_size": 0.5, "mean_absolute_difference_in_changes_between_members_as_percent_of_their_mean_size": 4.0}, "r²SCAN-D4 against ωB97M-V": {"on_each_member's_sign": {"agree": 4, "disagree": 0}, "on_each_pair's_order": {"agree": 5, "disagree": 0, "too_close_to_tell": 1}, "mean_difference": 0.075, "mean_absolute_difference_as_percent_of_the_mean_size": 0.7, "mean_absolute_difference_in_changes_between_members_as_percent_of_their_mean_size": 7.9}, "B2GP-PLYP-D3(BJ) against ωB97M-V": {"on_each_member's_sign": {"agree": 4, "disagree": 0}, "on_each_pair's_order": {"agree": 5, "disagree": 0, "too_close_to_tell": 1}, "mean_difference": 0.065, "mean_absolute_difference_as_percent_of_the_mean_size": 0.6, "mean_absolute_difference_in_changes_between_members_as_percent_of_their_mean_size": 3.0}, "CCSD(T) against ωB97M-V": {"on_each_member's_sign": {"agree": 4, "disagree": 0}, "on_each_pair's_order": {"agree": 5, "disagree": 0, "too_close_to_tell": 1}, "mean_difference": -0.025, "mean_absolute_difference_as_percent_of_the_mean_size": 0.3, "mean_absolute_difference_in_changes_between_members_as_percent_of_their_mean_size": 5.0}}}, {"quantity": "the threshold at 0 K of dissociative attachment, with the electron on what remains, in eV", "methods_and_checks": ["A threshold is the least energy that an electron has to bring for the parts at rest, with no barrier or resonance calculated, and a negative one means that the step gives out energy. Single points in PySCF, in a triple-zeta basis with diffuse functions (quadruple zeta for CCSD(T)), on ωB97X-D3(BJ) structures, with a shared spin–orbit shift and, unless the value is vertical, zero-point energy. A member may never have been made. Each ion has the lowest form that any start reached. Other isomers weren't searched for, and may lie lower. Thresholds of attachment aren't checked against measurements."], "members": [{"member": "e⁻ + WClBr → WCl⁻ + Br", "note": "The spin–orbit shift, which is only rough for a transition metal's ions, is 0.35 eV for this value. The triplet of WClBr lies too close to its quintet to be sure of its spin.", "ωB97M-V": 2.17, "PBE0-D3(BJ)": 2.54, "r²SCAN-D4": 2.67, "B2GP-PLYP-D3(BJ)": 2.46, "CCSD(T)": 2.19}, {"member": "e⁻ + WClBr2 → WClBr⁻ + Br", "note": "The quartet of WClBr⁻ lies too close to its sextet to be sure of its spin.", "ωB97M-V": 1.85, "PBE0-D3(BJ)": 1.88, "r²SCAN-D4": 2.01, "B2GP-PLYP-D3(BJ)": 2.07, "CCSD(T)": 1.77}, {"member": "e⁻ + WClBr3 → WClBr2⁻ + Br", "ωB97M-V": 1.09, "PBE0-D3(BJ)": 1.34, "r²SCAN-D4": 1.58, "B2GP-PLYP-D3(BJ)": 1.54, "CCSD(T)": 1.14}, {"member": "e⁻ + WClBr4 → WClBr3⁻ + Br", "note": "CCSD(T) is unsure, since its triples move it by 0.65 eV for this value.", "ωB97M-V": -0.59, "PBE0-D3(BJ)": -0.12, "r²SCAN-D4": 0.16, "B2GP-PLYP-D3(BJ)": 0.12, "CCSD(T)": -0.34}], "agreement": {"margin": 0.05, "all methods": {"on_each_member's_sign": {"agree": 3, "disagree": 1}, "on_each_pair's_order": {"agree": 6, "disagree": 0}}, "PBE0-D3(BJ) against ωB97M-V": {"on_each_member's_sign": {"agree": 4, "disagree": 0}, "on_each_pair's_order": {"agree": 6, "disagree": 0}, "mean_difference": 0.28, "mean_absolute_difference_as_percent_of_the_mean_size": 19.6, "mean_absolute_difference_in_changes_between_members_as_percent_of_their_mean_size": 15.9}, "r²SCAN-D4 against ωB97M-V": {"on_each_member's_sign": {"agree": 3, "disagree": 1}, "on_each_pair's_order": {"agree": 6, "disagree": 0}, "mean_difference": 0.475, "mean_absolute_difference_as_percent_of_the_mean_size": 33.3, "mean_absolute_difference_in_changes_between_members_as_percent_of_their_mean_size": 19.7}, "B2GP-PLYP-D3(BJ) against ωB97M-V": {"on_each_member's_sign": {"agree": 3, "disagree": 1}, "on_each_pair's_order": {"agree": 6, "disagree": 0}, "mean_difference": 0.417, "mean_absolute_difference_as_percent_of_the_mean_size": 29.3, "mean_absolute_difference_in_changes_between_members_as_percent_of_their_mean_size": 18.0}, "CCSD(T) against ωB97M-V": {"on_each_member's_sign": {"agree": 4, "disagree": 0}, "on_each_pair's_order": {"agree": 6, "disagree": 0}, "mean_difference": 0.06, "mean_absolute_difference_as_percent_of_the_mean_size": 7.0, "mean_absolute_difference_in_changes_between_members_as_percent_of_their_mean_size": 11.3}}}]}